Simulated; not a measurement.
{"formula": "SrGeMoO5", "space_group": "C2/c", "property": "electric field gradients and quadrupole couplings", "method": {"name": "r²SCAN+U (U = 2.7 eV on Mo)", "program": "dft", "known_error": "In our tests on 74 crystals, none a known magnet or with a U, 83 quadrupole couplings lay typically 10% from the measured ones, but small ones can be far off, and in four salts with nearly degenerate d orbitals Fe's Mössbauer splittings were mostly 1.6 to 3 times too large."}, "notes": ["The gradients are for atoms at rest. Vzz is the tensor's principal value of largest size. A coupling is the size of eQVzz/h, for the isotope's tabulated quadrupole moment Q (Stone, IAEA, INDC(NDS)-0833, 2021). A site's number counts its element's sites in the structure's order.", "The gradients are those of the magnetic state, whose order, uneven filling of the orbitals or slight distortion can give a site a gradient or an asymmetry that the structure's symmetry forbids. Where it makes a site's atoms differ, the largest is given. An NQR line leaves out the hyperfine field of that order, which would split it.", "The remaining notes are on the crystal's structure and ground state.", "The gap in r²SCAN+U may be too narrow, but a U on Mo or W can also open a gap in a crystal that is really a metal.", "r²SCAN+U can choose the wrong magnetic order, or give one to a crystal that really has none."], "caution": "The crystal's structure or ground state is in some doubt; see the notes after the results.", "values": {"sites": {"Sr": {"Vzz_1e21_V_per_m2": 9.72, "asymmetry": 0.03, "isotope": "87Sr", "quadrupole_coupling_size_MHz": 71.7, "highest_NQR_line_MHz": 11.9}, "Ge": {"Vzz_1e21_V_per_m2": 1.98, "asymmetry": 0.08, "isotope": "73Ge", "quadrupole_coupling_size_MHz": 9.37, "highest_NQR_line_MHz": 1.56}, "Mo": {"Vzz_1e21_V_per_m2": 12.5, "asymmetry": 0.75, "isotope": "95Mo", "quadrupole_coupling_size_MHz": 6.65, "highest_NQR_line_MHz": 1.83}, "O1": {"Vzz_1e21_V_per_m2": 1.73, "asymmetry": 0.02, "Vzz_axis": "at 30° to its shortest bond (to Mo)", "isotope": "17O", "quadrupole_coupling_size_MHz": 1.07, "highest_NQR_line_MHz": 0.322}, "O2": {"Vzz_1e21_V_per_m2": 9.17, "asymmetry": 0.38, "Vzz_axis": "towards a neighbouring Ge", "isotope": "17O", "quadrupole_coupling_size_MHz": 5.68, "highest_NQR_line_MHz": 1.66}, "O3": {"Vzz_1e21_V_per_m2": 9.63, "asymmetry": 0.32, "Vzz_axis": "towards a neighbouring Ge", "isotope": "17O", "quadrupole_coupling_size_MHz": 5.96, "highest_NQR_line_MHz": 1.75}}}, "structure": {"cell": {"a": 6.908, "b": 9.26, "c": 7.365, "beta": 114.06}, "sites": [["Sr", "4e", 0, 0.3316, 0.25], ["Ge", "4e", 0, 0.6861, 0.25], ["Mo", "4a", 0, 0, 0], ["O", "4e", 0, 0.0599, 0.25], ["O", "8f", 0.1027, 0.2111, 0.609], ["O", "8f", 0.188, 0.4335, 0.9153]], "relaxed_in": "r²SCAN+U (U = 2.7 eV on Mo)", "starting_structure": "a calculated one from the Alexandria database"}, "ground_state": {"method": "r²SCAN+U", "program": "dft", "energy_above_hull_meV_per_atom": 0, "magnetic_order": "antiferromagnetic"}, "notes_on_the_results": {"notes": ["By Löwdin's projections, O1's p orbital along the axis of Vzz holds 1.60 electrons, and the two across it 1.65 each on average; O2's p orbital along the axis of Vzz holds 1.53 electrons, and the two across it 1.76 each on average; O3's p orbital along the axis of Vzz holds 1.53 electrons, and the two across it 1.77 each on average. These counts move charge from anions to cations, so they compare only between sites with like neighbours, and to about 0.03 electron. In our tests such counts followed large changes of a gradient, but not always those of about 10%.", "The remaining notes are on the crystal's structure and ground state.", "The electrons with a U may settle in several states, and this is the lowest that a search found in this cell."]}, "run_times": {"this_property": ["r²SCAN+U single point with electric field gradients (32 atoms, 96 k-points, spin-polarised): 45 s on 16 vCPUs (AMD EPYC).", "r²SCAN+U single point (32 atoms, 96 k-points, spin-polarised): 52 s on 16 vCPUs (AMD EPYC).", "Together these used 26 vCPU-minutes."]}}